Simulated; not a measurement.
{"formula": "AuSn2Te", "space_group": "R-3m", "property": "relaxed structure and formation energy", "method": {"name": "r²SCAN+rVV10", "program": "dft"}, "notes": ["A learned potential took the relaxation's first steps, and DFT finished it. No distortion of lower symmetry was looked for, except any that an order of spins or orbitals brings, so the crystal may be unstable against one.", "The values with spin–orbit coupling rest on a further run, with no atom moved. All the others leave it out.", "The hull is built from a list of measured and predicted phases of these elements, in the same method. Most of those were relaxed by a learned potential and then loosely by DFT, which in a few left the potential's cell as it was.", "In our tests the cohesive energies of 22 transition metals missed by 0.4 eV per atom on average, and a compound carries its elements' errors in proportion.", "The states at the Fermi level are averaged over about 0.1 eV.", "The formation energy is relative to fcc Au, grey Sn and trigonal Te.", "Our list of phases has no other structure of this formula, so none was compared."], "structure": {"cell": {"a": 4.178, "c": 20.769}, "sites": [["Au", "3a", 0, 0, 0], ["Sn", "6c", 0, 0, 0.2626], ["Te", "3b", 0, 0, 0.5]], "relaxed_in": "r²SCAN+rVV10", "before_relaxation": {"source": "a calculated one from the Alexandria database", "space_group": "R-3m", "cell": {"a": 4.219, "c": 21.369}, "sites": [["Au", "3a", 0, 0, 0], ["Sn", "6c", 0, 0, 0.2607], ["Te", "3b", 0, 0, 0.5]]}}, "values": {"formation_energy_eV_per_atom": -0.163, "energy_above_hull_meV_per_atom": 46, "cohesive_energy_eV_per_atom": 3.48, "band_gap_eV": 0.0, "states_at_fermi_level_per_eV_per_atom": 0.42, "unenhanced_sommerfeld_coefficient_mJ_per_K2_per_mol_of_atoms": 0.99, "density_g_per_cm3": 8.92, "volume_Å3_per_atom": 26.16, "magnetic_order": "none", "formation_energy_with_spin_orbit_eV_per_atom": -0.162, "band_gap_with_spin_orbit_eV": 0.0, "states_at_fermi_level_with_spin_orbit_per_eV_per_atom": 0.42, "dimensions_of_bonding": 3, "is_polar": false, "nearest_neighbours_Å": {"Au–Sn": 2.82, "Sn–Te": 3.13}, "neighbours": {"Au": "6 Sn at 2.82 Å [octahedron, angles 85 to 95°]", "Sn": "3 Au at 2.82 Å and 3 Te at 3.13 Å", "Te": "6 Sn at 3.13 Å [TeSn₆ octahedron, angles 84 to 96°]"}, "shortest_distances_of_other_pairs_Å": {"Sn–Sn": 3.8}, "lowest_mixture_of_other_formulas": [{"formula": "AuSn", "space_group": "P6_3/mmc", "share_of_atoms": 0.5, "formation_energy_eV_per_atom": -0.135, "structure_is_from": "the Materials Project"}, {"formula": "SnTe", "space_group": "Fm-3m", "share_of_atoms": 0.5, "formation_energy_eV_per_atom": -0.283, "structure_is_from": "the Materials Project"}], "energy_above_that_mixture_meV_per_atom": 46}, "notes_on_the_results": {"notes": ["Through its 3 Te, Sn shares edges with 3 Sn, and corners with 9 Sn (Sn–Te–Sn 84 to 180°). That count leaves out Au.", "No moments survive from a start with parallel spins."], "on_the_method": {"known_error": "On compounds with a large volume per atom in our tests, it missed measured formation enthalpies by 0.06 eV per atom and volumes by 1.7% on average. Its competing phases and elements may have used any of our builds. Put on one zero, their energies agreed within 0.13 meV per atom in nine of ten, but about one magnetic run in fifty ended in another state."}}, "run_times": {"relaxation_and_ground_state": ["The learned potential PET-MAD, first guess at the structure, which DFT may not use (4 atoms): 14 s on 4 vCPUs (AMD EPYC).", "r²SCAN+rVV10 single point, 3 runs (4 atoms): from 6 s (108 k-points, spin-polarised) to 8 s (338 k-points, spin-polarised, light settings) on 4 vCPUs (AMD EPYC), summing to 20 s.", "r²SCAN+rVV10 relaxation (4 atoms, 392 k-points, 4 steps): 11 s on 4 vCPUs (AMD EPYC).", "r²SCAN+rVV10 relaxation (4 atoms, 2,048 k-points, 10 steps): 28 s on 16 vCPUs (AMD EPYC).", "r²SCAN+rVV10 single point with band energies (4 atoms, 500 k-points, bands at 213 k-points): 12 s on 4 vCPUs (AMD EPYC).", "r²SCAN+rVV10 single point with density of states (4 atoms, 1,372 k-points): 18 s on 4 vCPUs (AMD EPYC).", "r²SCAN+rVV10+SOC single point with density of states (4 atoms, 1,372 k-points): 19 s on 16 vCPUs (AMD EPYC).", "Together these used 18 vCPU-minutes."]}}